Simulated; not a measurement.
{"formula": "RaEuBr4", "space_group": "C2/c", "property": "refractive index and optical absorption", "method": {"name": "r²SCAN+rVV10 by independent particles, moved to HSE06's gap, without excitons, local fields, phonons or spin–orbit coupling", "program": "dft", "known_error": "In our test on PbTe, whose gap spin–orbit coupling nearly closes, this method falsely made it a solar cell of 28% efficiency."}, "notes": ["The onsets share the error of HSE06's gap. In our tests on three rock-salt chalcogenides of divalent europium, HSE06's gap was 1 to 1.5 eV narrower than the measured one, and we have no test on its other compounds.", "The remaining notes are on the crystal's structure and ground state.", "Nearly all the compounds of Ra from which the hull is built are copies of like elements' compounds, so a missing competing phase is likelier than usual.", "r²SCAN can make the volume of a compound of divalent Eu 5% too small.", "r²SCAN puts europium's filled 4f states too high, so the real gap may be much wider than r²SCAN's.", "With spin–orbit coupling a gap in r²SCAN+rVV10 is usually too narrow, so it needn't be nearer the real one than the gap without.", "r²SCAN+rVV10 can choose the wrong magnetic order, or give one to a crystal that really has none."], "caution": "Some of these results are doubtful; see the notes after them.", "values": {"refractive_index_at_long_wavelengths": 1.81, "electronic_permittivity": 3.26, "refractive_index_at_589_nm": 1.87, "refractive_index_at_589_nm_by_polarisation": {"along b": 1.81, "nearly perpendicular to the bc plane": 1.82, "at 3° from c": 1.98}, "birefringence_at_long_wavelengths": 0.076, "birefringence_at_589_nm": 0.174, "abbe_number": 7.0, "onset_of_direct_absorption_at_1_per_μm_eV": 2.75, "onset_above_band_gap_eV": 0.0, "onset_of_direct_absorption_at_10_per_μm_eV": 2.76, "direct_absorption_at_589_nm_per_μm": 0, "efficiency_of_an_ideal_solar_cell_0.5_μm_thick_by_direct_absorption_percent": 6.6}, "structure": {"cell": {"a": 9.862, "b": 14.052, "c": 7.313, "beta": 123.18}, "sites": [["Ra", "4e", 0, 0.1359, 0.25], ["Eu", "4e", 0, 0.5064, 0.25], ["Br", "8f", 0.1082, 0.33, 0.5726], ["Br", "8f", 0.2091, 0.0625, 0.7784]], "relaxed_in": "r²SCAN+rVV10", "starting_structure": "a guess, made by putting other elements into a structure that a learned potential had relaxed, and scaling its cell"}, "ground_state": {"method": "r²SCAN+rVV10", "program": "dft", "energy_above_hull_meV_per_atom": 51, "magnetic_order": "ferromagnetic", "kind_of_order_is_decided_in_this_method": false}, "notes_on_the_results": {"notes": ["Spin–orbit coupling takes much of r²SCAN+rVV10's gap, so this spectrum, which lacks it, may be far from the real one.", "Every transition is moved up by 2.13 eV, which makes the least direct gap 2.75 eV, as in HSE06. That is also its band gap.", "The transition across r²SCAN+rVV10's least direct gap, at Γ, is weak: its Kane energy 2|p|²/m is 0.17 eV, as a mean over polarisations. No transition at that point up to 3.0 eV higher has a mean Kane energy of 1 eV. But absorption is strong just above that gap, so the transition across the least direct gap doesn't describe the edge.", "Some polarisation reaches 1 per μm at 2.75 eV, and at 2.94 eV all of them do, a spread of 0.19 eV. The first polarisation lies along c and the last perpendicular to the bc plane, 90° apart.", "Up to 10 eV, the mean ε₂, smoothed by 0.1 eV, has a peak of 0.51 at 5.2 eV.", "Sunlight (AM1.5G) offers 3.5 mA/cm² above the band gap of 2.75 eV, of which a film 500 nm thick on a mirror, with no reflection at its front, absorbs 2.9. With only the radiative loss of a perfect absorber with that gap, a film's efficiency would be 6.6%. That is as uncertain as the absorption near the edge.", "The shift exceeds the gap that it corrects, so the strength of the absorption near the edge is uncertain. Where that absorption is strong, the index is uncertain too, even at long wavelengths. In a magnet one shift for all transitions is crude, and those within an ion's own shell, which colour many such crystals, are missing. r²SCAN+rVV10 misplaces the f levels of Eu, so the transitions from or to them are unreliable.", "Spin–orbit coupling, which is left out, narrows the band gap by an estimated 0.30 eV, and may move the onsets by as much. The Abbe number would be lower, with the edge so near to blue light.", "The remaining notes are on the crystal's structure and ground state.", "The magnetic order is undecided, since the lowest states are too close to rank with confidence."]}, "run_times": {"this_property": ["HSE06 single point with band energies (12 atoms, 3×3×3 k-mesh, bands at 6 k-points, spin-polarised): 50 s on 32 vCPUs (Intel Xeon).", "r²SCAN+rVV10 single point with independent-particle optics, 2 runs (12 atoms, 128 k-points, spin-polarised): 95 s (1 k-point for the optics, 55 empty bands) and 20 min (107 empty bands, k·p interpolation between the k-points) on 16 vCPUs (Intel Xeon).", "Together these used 6.1 vCPU-hours."]}}